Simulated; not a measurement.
{"material": "amorphous SiO₂/largely crystalline HfO₂ with an oxide layer of 50% Hg and 50% Zr", "family": "dipole layers between amorphous silica and largely crystalline hafnia", "design": {"dopant": "Zr", "codopant": "Hg", "share": 50}, "added_cations_1e14_per_cm2": {"Hg": 3.63, "Zr": 3.63}, "method": "Learned potentials made this structure. NEP89 quenched the two films, and PET-MAD relaxed them, and then, with every mass set to 25 u, melted the middle of the stack at 5000 K, held it at 3200 K for 4.5 ps, cooled it to 1400 K in 9 ps and then to 100 K, and relaxed it. r²SCAN at 500 eV (PAW, Γ point, dipole correction) then relaxed it for up to 12 steps, towards 0.12 eV/Å. Atoms tagged 0 stayed where the potentials put them, and those tagged 2 moved as one body. The undoped stacks' and crystalline oxides' values were calculated beforehand in the DFT code, with the same PAW files. A threshold shift is the vacuum step of a blank, which is the same stack with a layer of HfO₂, less this stack's.", "check_against_measurements": "This method missed its check: for six elements, differences between mean shifts were 0.32 V off, where 0.25 was allowed and predicting no change gives 0.44. That supports a large change's direction, and not its size. The other quantities are unchecked. No measured shift was compared for Hg. No measured shift was compared for Zr.", "limits": "There is no silicon channel, gate metal or fixed charge, and the layer was put at the interface by hand. The potentials have no explicit long-range electrostatics. PET-MAD's energies favour large dipoles more than r²SCAN's do, so it probably exaggerates differences between layers. The slab's free faces can set its gap. The melt's height is fixed by an assumed volume for each oxide, which the added thickness mostly repeats.", "note": "This is one small glass. Its step scatters from glass to glass by 0.6 to 1.2 V, depending on the layer, so only the mean of many is a prediction. A state's shares are as the DFT code divides it among the atoms, and another division would give other shares.", "zero_of_the_shifts": "The blank only adds HfO₂ to HfO₂, which should shift nothing, yet its vacuum step lies 0.26 ± 0.05 V from that of the stack with no layer, for an unknown cause. So the zero of these shifts is unsure by about that much, and those from the blank were mostly more negative than the measured ones.", "r2SCAN": {"vacuum_step_hafnia_less_silica_eV": 0.112, "slab_gap_eV": 0.84, "highest_filled_state_shares": {"Si": 0.0, "O": 0.96, "Hf": 0.04, "Hg": 0.0, "Zr": 0.0}, "lowest_empty_state_shares": {"Si": 0.03, "O": 0.45, "Hf": 0.01, "Hg": 0.5, "Zr": 0.01}, "threshold_shift_V": -1.728, "largest_force_left_eV_per_angstrom": 0.82, "dopants": {"Hg": {"effective_coordination_number": 2.53, "oxygen_bond_angstrom": 2.133, "share_of_its_oxygens_on_Si": 0.45, "share_of_its_oxygens_on_Hf": 0.64}, "Zr": {"effective_coordination_number": 5.36, "oxygen_bond_angstrom": 2.101, "share_of_its_oxygens_on_Si": 0.32, "share_of_its_oxygens_on_Hf": 0.84}}, "Si_O_Si_bridges": 42, "oxygens_on_one_Si": 12, "O_O_bonds": 0}, "structure_from_the_learned_potentials": {"cell_angstrom": [10.5, 10.5, 29.0], "elements": "Si O Si O O O O O O Si O O O O Si Si O Si O Si O O O O Si O Si Si O O Si O O Si Si Si O O O Si O Si O O O Si Si Si Si O O O O O O O O O O O Si Si O O Si O O Si O O O O Hf O O O O O O O O O O O Hf Hf Hf O Hf O O O O O Hf Hf O O Hf O Hf O O O Hf O O O O Hf Hf O O Hf O O O O Hf Hf O O Hf Hf O O Hf O O Hf O O O Hf Hf O O O Hf O Hf O Hf O Hg Zr O O O O O Hg O O Zr O Zr O Zr Hg O O Hg O", "tags": "11101010110010101110000110000110000010011010110111100110111000100001110011112122211211121222111221212222121122212221211121121112211112211221222211111111111111111111", "positions_angstrom": [[3.741, 7.734, 14.825], [10.21, 1.186, 10.171], [1.693, 6.25, 13.151], [9.895, 1.526, 6.136], [6.039, 3.374, 12.68], [2.95, 8.216, 5.414], [3.074, 7.096, 13.497], [3.954, 6.67, 8.838], [8.392, 1.006, 11.977], [9.312, 2.103, 11.185], [7.539, 0.433, 5.367], [5.524, 9.154, 5.339], [1.233, 6.982, 11.762], [8.316, 4.594, 7.779], [7.128, 0.144, 11.435], [4.426, 3.384, 8.662], [2.553, 10.322, 11.651], [6.956, 5.299, 8.463], [2.006, 2.181, 10.502], [0.412, 2.685, 6.679], [1.203, 8.597, 7.325], [1.874, 0.763, 8.303], [1.94, 2.366, 6.262], [6.358, 6.757, 7.925], [8.435, 4.789, 10.936], [10.326, 4.081, 6.114], [7.068, 9.426, 5.809], [8.041, 10.284, 8.408], [0.317, 2.795, 8.308], [5.538, 8.42, 9.898], [2.391, 1.397, 11.906], [9.375, 7.399, 7.359], [2.1, 6.208, 6.908], [9.219, 7.242, 5.742], [4.06, 9.236, 6.068], [2.875, 1.327, 7.113], [1.428, 1.646, 13.159], [3.12, 4.274, 8.333], [8.546, 5.795, 5.417], [7.244, 4.025, 13.613], [2.7, 1.218, 15.366], [1.636, 7.568, 6.135], [4.661, 9.013, 14.56], [5.764, 4.244, 8.308], [7.288, 5.509, 10.033], [5.123, 2.519, 11.667], [8.265, 1.59, 6.244], [5.13, 7.724, 8.501], [0.465, 6.644, 10.411], [4.65, 3.17, 10.26], [7.619, 10.138, 9.953], [0.289, 7.352, 5.209], [3.415, 0.221, 6.069], [9.77, 5.623, 10.68], [0.564, 6.567, 14.266], [9.588, 9.929, 8.073], [6.802, 5.13, 14.697], [5.855, 1.137, 11.207], [6.742, 9.654, 12.635], [7.849, 1.303, 7.823], [10.303, 8.498, 8.122], [2.657, 5.803, 8.383], [1.463, 5.89, 9.411], [7.112, 9.356, 7.441], [8.732, 4.411, 6.235], [4.313, 8.902, 7.619], [8.168, 8.371, 5.207], [0.993, 1.716, 9.325], [2.061, 4.682, 12.97], [10.48, 8.009, 9.656], [4.19, 2.051, 7.759], [7.878, 3.098, 5.743], [4.24, 1.725, 16.561], [3.693, 0.027, 17.562], [0.681, 6.02, 20.075], [8.483, 3.248, 10.384], [0.761, 4.231, 23.792], [8.238, 0.437, 14.957], [4.263, 4.231, 23.792], [0.762, 9.48, 23.792], [9.514, 1.822, 21.782], [2.456, 6.147, 17.755], [10.222, 5.436, 17.272], [7.763, 9.479, 23.791], [6.465, 9.861, 14.645], [2.282, 3.251, 14.376], [6.147, 6.618, 19.436], [4.264, 9.48, 23.792], [2.492, 6.741, 19.652], [6.014, 9.797, 21.972], [6.011, 1.824, 21.783], [9.514, 9.796, 21.971], [7.704, 3.757, 17.187], [0.477, 2.921, 15.223], [0.941, 6.574, 16.215], [2.512, 8.329, 23.363], [4.26, 7.04, 23.73], [4.29, 5.966, 20.11], [9.514, 3.08, 23.364], [8.088, 4.865, 12.502], [4.263, 5.665, 22.262], [7.765, 4.23, 23.792], [7.765, 7.038, 23.732], [4.264, 1.79, 23.739], [8.774, 4.783, 18.409], [2.513, 4.549, 21.974], [2.158, 4.971, 15.589], [0.111, 10.487, 15.17], [9.514, 4.544, 21.97], [6.013, 3.079, 23.365], [9.514, 8.329, 23.363], [5.716, 1.181, 15.241], [0.763, 7.038, 23.736], [4.264, 0.418, 22.266], [2.507, 7.075, 21.778], [7.491, 8.235, 15.437], [0.764, 1.789, 23.738], [5.974, 8.513, 19.117], [7.379, 1.892, 16.405], [2.539, 10.497, 19.32], [2.515, 1.827, 21.784], [0.082, 8.356, 16.678], [9.538, 1.006, 19.327], [2.513, 3.081, 23.367], [0.76, 0.481, 20.22], [2.266, 8.601, 19.234], [3.794, 4.944, 16.759], [6.014, 4.547, 21.974], [6.014, 7.073, 21.78], [6.06, 10.5, 18.927], [7.752, 5.549, 20.102], [5.862, 1.841, 17.833], [9.876, 3.087, 19.077], [7.764, 0.415, 22.265], [0.763, 5.666, 22.262], [7.671, 0.603, 20.018], [4.365, 0.346, 20.089], [7.763, 1.788, 23.734], [0.765, 0.417, 22.265], [9.265, 9.51, 18.656], [7.765, 5.664, 22.263], [9.516, 7.072, 21.78], [6.013, 8.33, 23.362], [2.514, 9.801, 21.975], [1.247, 3.232, 18.26], [6.721, 6.456, 16.144], [7.793, 6.596, 17.823], [2.509, 8.157, 15.804], [6.953, 10.187, 17.052], [4.645, 6.608, 15.583], [1.169, 0.511, 17.824], [5.528, 6.648, 12.096], [8.033, 2.884, 14.477], [9.038, 1.178, 17.338], [9.02, 9.637, 16.542], [3.744, 2.177, 12.482], [9.914, 1.736, 14.148], [3.236, 3.21, 17.812], [1.776, 10.114, 16.176], [9.937, 7.827, 19.597], [5.456, 5.696, 17.726], [4.158, 3.466, 15.384], [4.028, 9.356, 10.8], [9.975, 2.84, 12.413]]}, "structure_after_r2SCAN": {"cell_angstrom": [10.5, 10.5, 29.0], "elements": "Si O Si O O O O O O Si O O O O Si Si O Si O Si O O O O Si O Si Si O O Si O O Si Si Si O O O Si O Si O O O Si Si Si Si O O O O O O O O O O O Si Si O O Si O O Si O O O O Hf O O O O O O O O O O O Hf Hf Hf O Hf O O O O O Hf Hf O O Hf O Hf O O O Hf O O O O Hf Hf O O Hf O O O O Hf Hf O O Hf Hf O O Hf O O Hf O O O Hf Hf O O O Hf O Hf O Hf O Hg Zr O O O O O Hg O O Zr O Zr O Zr Hg O O Hg O", "tags": "11101010110010101110000110000110000010011010110111100110111000100001110011112122211211121222111221212222121122212221211121121112211112211221222211111111111111111111", "positions_angstrom": [[3.857, 7.867, 14.66], [10.194, 1.233, 10.18], [1.818, 6.365, 13.05], [9.895, 1.526, 6.136], [6.028, 3.465, 12.556], [2.95, 8.216, 5.414], [3.253, 7.104, 13.375], [3.954, 6.67, 8.838], [8.352, 1.09, 11.933], [9.274, 2.182, 11.134], [7.539, 0.433, 5.367], [5.524, 9.154, 5.339], [1.376, 7.103, 11.652], [8.316, 4.594, 7.779], [7.183, 0.103, 11.434], [4.426, 3.384, 8.662], [2.578, 10.348, 11.788], [6.935, 5.336, 8.403], [2.026, 2.158, 10.49], [0.412, 2.685, 6.679], [1.203, 8.597, 7.325], [1.874, 0.763, 8.303], [1.94, 2.366, 6.262], [6.324, 6.784, 7.876], [8.463, 4.868, 10.802], [10.326, 4.081, 6.114], [7.068, 9.426, 5.809], [8.041, 10.284, 8.408], [0.317, 2.795, 8.308], [5.507, 8.362, 9.97], [2.371, 1.438, 11.933], [9.375, 7.399, 7.359], [2.1, 6.208, 6.908], [9.219, 7.242, 5.742], [4.06, 9.236, 6.068], [2.875, 1.327, 7.113], [1.349, 1.782, 13.109], [3.12, 4.274, 8.333], [8.546, 5.795, 5.417], [7.155, 4.207, 13.469], [2.678, 1.484, 15.305], [1.636, 7.568, 6.135], [4.858, 9.041, 14.22], [5.764, 4.244, 8.308], [7.332, 5.629, 9.942], [5.116, 2.468, 11.674], [8.265, 1.59, 6.244], [5.116, 7.738, 8.531], [0.516, 6.69, 10.384], [4.706, 3.022, 10.22], [7.597, 10.13, 9.942], [0.289, 7.352, 5.209], [3.415, 0.221, 6.069], [9.817, 5.688, 10.728], [0.66, 6.763, 14.112], [9.588, 9.929, 8.073], [6.702, 5.51, 14.338], [5.833, 1.008, 11.44], [7.027, 9.478, 12.592], [7.849, 1.303, 7.823], [10.303, 8.498, 8.122], [2.657, 5.803, 8.383], [1.426, 5.873, 9.366], [7.112, 9.356, 7.441], [8.732, 4.411, 6.235], [4.313, 8.902, 7.619], [8.168, 8.371, 5.207], [0.996, 1.72, 9.319], [2.076, 4.78, 12.844], [10.468, 8.04, 9.66], [4.19, 2.051, 7.759], [7.878, 3.098, 5.743], [4.198, 1.95, 16.548], [3.61, 0.198, 17.417], [0.673, 6.063, 19.922], [8.436, 3.315, 10.312], [0.761, 4.312, 23.655], [8.168, 0.663, 14.851], [4.263, 4.313, 23.655], [0.762, 9.562, 23.656], [9.514, 1.903, 21.646], [2.467, 6.415, 17.603], [10.209, 5.738, 17.081], [7.762, 9.56, 23.655], [6.439, 10.074, 14.888], [2.281, 3.45, 14.34], [6.114, 6.771, 19.425], [4.264, 9.561, 23.655], [2.417, 6.9, 19.554], [6.013, 9.878, 21.836], [6.011, 1.905, 21.646], [9.514, 9.878, 21.835], [7.689, 4.208, 16.939], [0.434, 3.194, 15.118], [1.003, 6.803, 16.076], [2.512, 8.411, 23.226], [4.259, 7.121, 23.593], [4.244, 6.117, 19.958], [9.514, 3.161, 23.228], [7.999, 5.098, 12.354], [4.263, 5.746, 22.125], [7.765, 4.312, 23.656], [7.765, 7.12, 23.596], [4.264, 1.871, 23.602], [8.861, 5.047, 18.311], [2.512, 4.63, 21.837], [2.211, 5.183, 15.468], [0.067, 10.752, 15.128], [9.514, 4.625, 21.833], [6.013, 3.161, 23.229], [9.514, 8.41, 23.227], [5.67, 1.403, 15.211], [0.763, 7.119, 23.6], [4.264, 0.499, 22.13], [2.507, 7.157, 21.642], [7.556, 8.289, 15.324], [0.764, 1.87, 23.601], [5.98, 8.659, 19.038], [7.357, 2.236, 16.32], [2.486, 10.634, 19.224], [2.515, 1.908, 21.647], [0.208, 8.625, 16.49], [9.54, 1.208, 19.235], [2.513, 3.163, 23.23], [0.716, 0.584, 20.096], [2.147, 8.761, 19.098], [3.8, 5.175, 16.724], [6.014, 4.629, 21.837], [6.014, 7.154, 21.644], [6.06, 10.632, 18.871], [7.76, 5.679, 19.971], [5.918, 2.002, 17.75], [9.853, 3.284, 18.908], [7.764, 0.496, 22.128], [0.762, 5.748, 22.126], [7.693, 0.689, 19.897], [4.357, 0.444, 19.93], [7.763, 1.87, 23.598], [0.764, 0.498, 22.129], [9.329, 9.715, 18.479], [7.765, 5.745, 22.126], [9.516, 7.154, 21.644], [6.013, 8.411, 23.226], [2.514, 9.882, 21.838], [1.292, 3.419, 18.281], [6.796, 6.501, 16.194], [7.846, 6.876, 17.802], [2.62, 8.426, 15.544], [6.85, 10.211, 16.892], [4.73, 6.833, 15.575], [1.119, 0.738, 17.72], [7.282, 7.303, 12.93], [7.962, 3.17, 14.392], [8.898, 1.389, 17.243], [9.093, 9.839, 16.446], [3.728, 2.229, 12.492], [9.904, 1.953, 14.103], [3.263, 3.44, 17.787], [1.79, 10.308, 16.092], [9.708, 8.079, 19.709], [5.522, 5.813, 17.665], [4.209, 3.684, 15.365], [3.976, 9.29, 10.867], [9.878, 3.018, 12.33]]}, "run_times": ["melt and quench of 2 cells with the learned potential PET-MAD, 64 runs (164 atoms): 2,432 to 6,068 s each on 4 vCPUs (AMD EPYC, Intel Xeon).", "r²SCAN relaxation, 117 runs (164 atoms): 139 to 2,108 s each on 16 vCPUs (AMD EPYC, Intel Xeon).", "HSE06 single point, 2 runs (164 atoms): 415 to 482 s each on 16 vCPUs (AMD EPYC)."]}